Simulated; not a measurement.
{"formula": "Sb3Se4", "space_group": "C2/m", "property": "one free layer's structure and bands, and the energy to peel it off the crystal", "method": {"name": "r²SCAN+rVV10", "program": "dft", "known_error": "In our tests its exfoliation energies lay within the wide scatter of measurements for three crystals and 35% under the one measurement for a fourth, and of gapless layers only graphene has been compared, whose work function it put 0.3 eV too low."}, "notes": ["The layer's values leave out spin–orbit coupling.", "The shortest contact between the crystal's layers is Se–Se.", "The layer was relaxed with about 14 Å of vacuum between its images, keeping its symmetry, and wasn't tested for distortions or unstable vibrations. Its cell is converged to about 0.3% by its stress, with any steps made between relaxations in fixed cells.", "The space group and the ground state are the bulk crystal's, as are the sizes of the errors in the later notes, though their warnings about the method hold for the layer too."], "structure": {"free_layer": {"layer_group_in_its_standard_setting": "c2/m11", "cell": {"a": 3.939, "b": 4.312, "gamma": 117.17}, "columns": ["element", "x", "y", "height_Å"], "atoms": [["Sb", 0.618, 0.2361, -3.559], ["Sb", 0.0, 0.0, 0.0], ["Sb", 0.382, 0.7639, 3.559], ["Se", 0.9817, 0.9633, -5.012], ["Se", 0.3365, 0.6731, -1.656], ["Se", 0.6635, 0.3269, 1.656], ["Se", 0.0183, 0.0367, 5.012]], "relaxed_in": "r²SCAN+rVV10"}, "bulk_crystal": {"cell": {"a": 7.668, "b": 3.958, "c": 12.992, "beta": 101.18}, "sites": [["Sb", "2a", 0, 0, 0], ["Sb", "4i", 0.4705, 0, 0.2779], ["Se", "4i", 0.1463, 0, 0.3917], ["Se", "4i", 0.2938, 0, 0.8706]], "relaxed_in": "r²SCAN+rVV10", "starting_structure": "a calculated one from the Alexandria database"}}, "values": {"exfoliation_energy_meV_per_Å2": 18.7, "exfoliation_energy_meV_per_atom": 41, "layer_band_gap_eV": 0.0, "layer_states_at_fermi_level_per_eV_per_atom": 0.18, "layer_work_function_eV": 4.65, "layer_magnetic_order": "none", "layer_thickness_between_outermost_nuclei_Å": 10.02, "layer_strain_when_freed_percent": {"least": -0.5, "greatest": 0.1}, "layer_spacing_in_the_crystal_Å": 12.74, "shortest_contact_between_layers_Å": 3.55}, "ground_state": {"method": "r²SCAN+rVV10", "program": "dft", "energy_above_hull_meV_per_atom": 95, "magnetic_order": "none"}, "run_times": {"this_property": ["r²SCAN+rVV10 single point, 8 runs (7 atoms): from 9 s (196 k-points, cell with vacuum) to 28 s (1,176 k-points) on 16 vCPUs (AMD EPYC), summing to 2.9 min.", "r²SCAN+rVV10 relaxation in a fixed cell, 4 runs (7 atoms, 196 k-points, cell with vacuum, 6 steps): 13 to 17 s each on 16 vCPUs (AMD EPYC), summing to 60 s.", "r²SCAN+rVV10 single point with band energies (7 atoms, 196 k-points, bands at 214 k-points, cell with vacuum): 16 s on 16 vCPUs (AMD EPYC).", "Together these used 66 vCPU-minutes."]}}